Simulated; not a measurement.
{"series": "Os adatoms on faces of Ni", "what_changes": "the face", "about": "These values are gathered from the members' own records, and the series may have further members that aren't given here. A pair of members is compared in the methods that have both. The methods disagree on it if two put it in opposite orders, each by more than any stated margin, and it's otherwise too close to tell if one is within that margin. Signs are counted likewise. A percentage is null where the mean size is within the margin. Agreement between methods doesn't show that they're right.", "quantities": [{"quantity": "barrier for hopping, in the easiest direction, in eV", "methods_and_checks": ["Plane-wave PAW in the DFT code. Sites and paths were searched on a learned potential that was corrected to each member's first method, and were converged in every semilocal one, while any hybrid's values are single points. A barrier for hopping is the highest saddle on the lowest route that was found from the adatom's lowest site to a copy of it, less that site's energy. On flat faces, mostly of metals, r²SCAN+rVV10's barriers have a median error of 26% against 87 measurements, which misses our mark of 20%."], "members": [{"member": "Ni(100)", "RPBE": 1.104, "r²SCAN+rVV10": 1.095}, {"member": "Ni(111)", "RPBE": 0.073, "r²SCAN+rVV10": 0.09}], "agreement": {"margin": 0.02, "r²SCAN+rVV10 against RPBE": {"on_each_member's_sign": {"agree": 2, "disagree": 0}, "on_each_pair's_order": {"agree": 1, "disagree": 0}, "mean_difference": 0.004, "mean_absolute_difference_as_percent_of_the_mean_size": 2.2, "mean_absolute_difference_in_changes_between_members_as_percent_of_their_mean_size": 2.5}}}, {"quantity": "adsorption energy, in eV", "methods_and_checks": ["Plane-wave PAW in the DFT code. Sites and paths were searched on a learned potential that was corrected to each member's first method, and were converged in every semilocal one, while any hybrid's values are single points. An adsorption energy is from the clean slab and the free atom, and is negative where the atom binds. Against 26 measured adsorption energies of metal atoms, nearly all on metals, r²SCAN+rVV10's median error is 26% (0.53 eV; always guessing the measured median gives 15%), and it binds too strongly in 21. That misses our mark of 10%."], "members": [{"member": "Ni(100)", "RPBE": -5.281, "r²SCAN+rVV10": -6.203}, {"member": "Ni(111)", "RPBE": -4.58, "r²SCAN+rVV10": -5.341}], "agreement": {"margin": 0.02, "r²SCAN+rVV10 against RPBE": {"on_each_member's_sign": {"agree": 2, "disagree": 0}, "on_each_pair's_order": {"agree": 1, "disagree": 0}, "mean_difference": -0.842, "mean_absolute_difference_as_percent_of_the_mean_size": 17.1, "mean_absolute_difference_in_changes_between_members_as_percent_of_their_mean_size": 23.0}}}]}